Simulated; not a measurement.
{"formula": "BeP2", "space_group": "C2/c", "property": "point defect", "of": {"defect": "As on P's site", "site": ["P", "4e", 0, 0.5578, 0.25]}, "method": {"name": "HSE06 supercell at one k-point, with the atoms held where r²SCAN left them after a search in PBEsol, and corrected for its size", "program": "VASP 6.6.1, with our DFT code for the band gap and the permittivities, and pydefect 0.10.1 for the correction", "known_error": "This sort of defect wasn't checked systematically, but donors' levels deeper than 0.1 eV were 0.3 eV from measured ones on average, and anion vacancies' 0.5 eV."}, "notes": ["VASP then ran HSE06 on one of the defect's structures and on the perfect cell, with the atoms held. Those are the states that were stable in r²SCAN or might become so, and the hybrid hasn't tested any other charge. The valence-band top is the perfect cell's highest level, moved by r²SCAN's step from its k-point to the true top, and the gap of 1.5 eV is HSE06's by our DFT code.", "An electron that might trap itself beside it wasn't sought. Only the nearest neighbours are listed, so longer bonds may be left out."], "structure": {"cell": {"a": 10.041, "b": 10.04, "c": 7.923, "beta": 108.42}, "sites": [["Be", "8f", 0.0835, 0.1864, 0.0765], ["Be", "8f", 0.1703, 0.4394, 0.4269], ["P", "4e", 0, 0.067, 0.25], ["P", "4e", 0, 0.5578, 0.25], ["P", "8f", 0.0807, 0.312, 0.5796], ["P", "8f", 0.1659, 0.064, 0.9158], ["P", "8f", 0.2462, 0.3122, 0.2531]], "relaxed_in": "r²SCAN", "starting_structure": "a calculated one from the Materials Project"}, "values": {"host_band_gap_eV": 1.55, "stable_charges": [0], "transition_levels": []}, "ground_state": {"method": "r²SCAN", "program": "our DFT code", "energy_above_hull_meV_per_atom": 0, "magnetic_order": "none"}, "notes_on_the_results": {"notes": ["Charges from +2 to −2 were calculated, in a supercell of 72 atoms whose images lie 10.0 Å apart. There, at one mean-value k-point, away from Γ, VASP relaxed 14 defect structures with PBEsol, and then, with r²SCAN, the best at each charge that the defect held. A relaxation stops, often at its first step in the second functional, once it is predicted to gain under 4 meV more in the first or 8 meV in the second, and that gain is counted. One that runs out of steps may have up to 50 meV left. The size correction (after Kumagai and Oba) uses a static permittivity of 9.2 to 9.4 by axis. Of three sites it is on the one that is lowest at a charge of 0, by 0.03 and 0.12 eV in PBEsol. Its other charges were started only there, and on another site its levels may differ. Of the five sites that P has, only three were calculated.", "The defect is neutral at every Fermi level, with no level found in the gap. No positive state was found to be stable in the gap. No negative state was found to be stable in the gap.", "Counting from the valence-band top, the study from r²SCAN's energies, in the same gap, has no level in the gap.", "At a charge of 0, it has 2 Be at 2.25 Å and 2 P at 2.31 Å, where P had 2 Be at 2.19 Å and 2 P at 2.21 Å.", "The remaining notes are on the crystal's structure and ground state.", "At its size, the gap in r²SCAN is typically 20 to 40% too narrow, by our tests, and can be under half the real one."]}, "run_times": {"this_property": ["Our DFT code, r²SCAN single point (24 atoms, 32 k-points): 19 s on 4 vCPUs (Intel Xeon).", "Our DFT code, HSE06 single point with band energies (24 atoms, 45 k-points, bands at 4 k-points): 2.4 min on 16 vCPUs (AMD EPYC).", "Our DFT code, r²SCAN single point with band energies (24 atoms, 48 k-points, bands at 4 k-points): 22 s on 4 vCPUs (Intel Xeon).", "Our DFT code, r²SCAN DFPT Γ-point phonons, permittivity and Born charges with their ground state (24 atoms, 60 k-points, further k-points of its own for the field's response): 52 s on 16 vCPUs (AMD EPYC).", "pydefect, finite-size charge corrections, 11 runs: 2 to 3 s each on 4 vCPUs (AMD EPYC), summing to 26 s.", "Its runs, timed or not, include those on the perfect crystal, and the semilocal search for the defect's structures."]}}